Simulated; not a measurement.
{"formula": "NiU3O10", "space_group": "P-1", "property": "Bader charges", "method": {"name": "r²SCAN+U (U = 2.4 eV on Ni and 1 eV on uranium), with Bader's analysis of the density", "program": "our DFT code", "known_error": "In our tests on over 100 crystals, our DFT code's and VASP's mean charges of an element differed by 0.01 e in the median, and by about 0.3 e at most, in perchlorates, where our DFT code's match a calculation with all the electrons."}, "notes": ["Sites are numbered by element in the order of the structure's list, and are given only where an element's atoms differ by 0.05 e or more.", "A Bader charge is not an oxidation state: in a salt it's usually smaller, and in an alloy it also counts how the atoms share the space.", "Our own script averages the atoms' charges, and gives any maximum of the density on a bond between two like atoms of a non-metal or metalloid to those atoms.", "The values leave out spin–orbit coupling.", "The remaining notes are on the crystal's structure and ground state.", "In our tests on oxides of divalent Mn or Ni, the gap in r²SCAN with a U was mostly too narrow, by up to 1.8 eV.", "With spin–orbit coupling a gap in r²SCAN+U is usually too narrow, so it needn't be nearer the real one than the gap without.", "r²SCAN+U can choose the wrong magnetic order, or give one to a crystal that really has none."], "structure": {"cell": {"a": 5.497, "b": 5.554, "c": 7.569, "alpha": 70.76, "beta": 70.64, "gamma": 73.11}, "sites": [["Ni", "1a", 0, 0, 0], ["U", "1b", 0, 0, 0.5], ["U", "2i", 0.4717, 0.5526, 0.2265], ["O", "2i", 0.0881, 0.9196, 0.2524], ["O", "2i", 0.2265, 0.3334, 0.3513], ["O", "2i", 0.2869, 0.2356, 0.8715], ["O", "2i", 0.3088, 0.69, 0.9628], ["O", "2i", 0.3212, 0.7153, 0.531]], "relaxed_in": "r²SCAN+U (U = 2.4 eV on Ni and 1 eV on uranium)", "starting_structure": "a calculated one from the Open Quantum Materials Database"}, "values": {"mean_charges_e": {"Ni": 1.44, "U": 3.07, "O": -1.06}, "charges_of_unlike_sites_e": {"O1": -1.07, "O2": -1.03, "O3": -0.97, "O4": -1.13, "O5": -1.12}, "mean_basin_volumes_Å3": {"Ni": 9.0, "U": 14.6, "O": 14.9}}, "ground_state": {"method": "r²SCAN+U", "program": "our DFT code", "energy_above_hull_meV_per_atom": 0, "magnetic_order": "antiferromagnetic"}, "run_times": {"this_property": ["Our DFT code, r²SCAN+U single point with Bader charges (28 atoms, 120 k-points, spin-polarised): 2.7 min on 16 vCPUs (AMD EPYC)."]}}